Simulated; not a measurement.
{"formula": "Ca3Pt8Ga", "space_group": "R3m", "property": "electric field gradients and quadrupole couplings", "method": {"name": "r²SCAN", "program": "dft", "known_error": "These runs use's own PAW data, which differ from the ground state's."}, "notes": ["The gradients are for atoms at rest. Vzz is the tensor's principal value of largest size. A coupling is the size of eQVzz/h, for the isotope's tabulated quadrupole moment Q (Stone, IAEA, INDC(NDS)-0833, 2021). A site's number counts its element's sites in the structure's order.", "Spin–orbit coupling is left out, which can move the gradients at and beside Pt. In our tests it moved some heavy elements' by next to nothing, and Bi's in Bi₂Se₃ by over half."], "caution": "Some of these results are doubtful; see the notes after them.", "structure": {"cell": {"a": 5.396, "c": 26.3}, "sites": [["Ca", "3a", 0, 0, 0], ["Ca", "3a", 0, 0, 0.1299], ["Ca", "3a", 0, 0, 0.5158], ["Pt", "3a", 0, 0, 0.3155], ["Pt", "3a", 0, 0, 0.8168], ["Pt", "9b", 0.1663, 0.8337, 0.4], ["Pt", "9b", 0.1665, 0.8335, 0.9001], ["Ga", "3a", 0, 0, 0.6502]], "relaxed_in": "r²SCAN", "starting_structure": "a calculated one from the Alexandria database"}, "values": {"sites": {"Ca1": {"Vzz_1e21_V_per_m2": -0.03}, "Ca2": {"Vzz_1e21_V_per_m2": -0.25, "asymmetry": 0.0, "isotope": "43Ca", "quadrupole_coupling_size_MHz": 0.247, "highest_NQR_line_MHz": 0.053}, "Ca3": {"Vzz_1e21_V_per_m2": 1.71, "asymmetry": 0.0, "isotope": "43Ca", "quadrupole_coupling_size_MHz": 1.69, "highest_NQR_line_MHz": 0.362}, "Pt1": {"Vzz_1e21_V_per_m2": -24.0, "asymmetry": 0.0, "Vzz_axis": "along c"}, "Pt2": {"Vzz_1e21_V_per_m2": -30.5, "asymmetry": 0.0, "Vzz_axis": "along c"}, "Pt3": {"Vzz_1e21_V_per_m2": -26.6, "asymmetry": 0.16, "Vzz_axis": "at 74° to its shortest bond (to Ga)"}, "Pt4": {"Vzz_1e21_V_per_m2": -28.4, "asymmetry": 0.11, "Vzz_axis": "at 35° to its shortest bond (to Pt)"}, "Ga": {"Vzz_1e21_V_per_m2": -5.42, "asymmetry": 0.0, "isotope": "69Ga", "quadrupole_coupling_size_MHz": 22.4, "highest_NQR_line_MHz": 11.2}}}, "ground_state": {"method": "r²SCAN", "program": "dft", "energy_above_hull_meV_per_atom": 64, "magnetic_order": "none"}, "notes_on_the_results": {"notes": ["By Löwdin's projections in the DFT code, Pt2's d orbitals hold 9.03 electrons, and dxy + dx²−y² − (dxz + dyz)/2 − dz² is +0.17, with z along the axis of Vzz; Pt3's d orbitals hold 9.02 electrons, and dxy + dx²−y² − (dxz + dyz)/2 − dz² is +0.16, with z along the axis of Vzz; Pt4's d orbitals hold 9.02 electrons, and dxy + dx²−y² − (dxz + dyz)/2 − dz² is +0.19, with z along the axis of Vzz. These counts move charge from anions to cations, so they compare only between sites with like neighbours, and to about 0.03 electron. A positive imbalance makes Vzz more positive, but uneven p orbitals, which aren't counted, often outweigh it.", "The gradient at Pt1, Pt2, Pt3 and Pt4 is what is left of large parts that cancel.", "At Ca1, Ca2, Ca3 and Ga, a coarser mesh of k-points may change the gradient by up to a quarter, or by 0.04 × 10²¹ V/m² where it is small.", "We haven't compared a gradient at Pt1, Pt2, Pt3 and Pt4 with measurement, so the known error doesn't cover it.", "At Ca1 the asymmetry comes out as 0.00, and 43Ca's coupling and highest NQR line as 0.034 and 0.007 MHz. Only Vzz is given as a value, and it shows only that the gradient is near zero, since in a metal so small a one may be mostly the k-mesh's noise."]}, "run_times": {"this_property": ["r²SCAN single point with electric field gradients (12 atoms, 864 k-points): 3.2 min on 4 vCPUs (Intel Xeon).", "r²SCAN single point with electric field gradients on a coarser k-mesh as a check (12 atoms, 500 k-points): 68 s on 4 vCPUs (Intel Xeon).", "r²SCAN single point (12 atoms, 500 k-points): 1.9 min on 4 vCPUs (Intel Xeon).", "Together these used 25 vCPU-minutes."]}}